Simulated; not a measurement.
{"formula": "CeHoEr2N4", "space_group": "P2/m", "property": "band gap", "method": {"name": "HSE06, without phonons or spin–orbit coupling", "program": "our DFT code", "known_error": "In our tests HSE06 left no gap in two magnets that are measured to have one of about 1 eV or more."}, "notes": ["The calculation keeps the crystal's symmetry, so it could miss a gap that needs orbitals or charges to order, or atoms to pair.", "The remaining notes are on the crystal's structure and ground state.", "Ho and Er are calculated as trivalent, with their 4f electrons held in the core, so those moments and levels are left out. Their PAW files are pslibrary's, regenerated with an added f projector that was set by agreement with VASP.", "r²SCAN leaves the 4f electron of trivalent Ce at the Fermi level, which can make an insulator a metal. A partly filled 4f shell has several states in r²SCAN, and a calculation can end in one that is up to 0.1 eV per atom above the lowest.", "r²SCAN can give a metal moments that are too large, or that the real one lacks, and can choose the wrong order."], "caution": "Some of these results are doubtful; see the notes after them.", "values": {"band_gap_eV": 0.0, "sizes_of_the_largest_moments_within_atomic_spheres_μB": {"Ce": 0.74}}, "structure": {"cell": {"a": 5.985, "b": 3.456, "c": 5.986, "beta": 109.32}, "sites": [["Ce", "1a", 0, 0, 0], ["Ho", "1e", 0.5, 0.5, 0], ["Er", "1f", 0, 0.5, 0.5], ["Er", "1g", 0.5, 0, 0.5], ["N", "2m", 0.2503, 0, 0.7476], ["N", "2n", 0.2548, 0.5, 0.2559]], "relaxed_in": "r²SCAN", "starting_structure": "a calculated one from the Alexandria database"}, "ground_state": {"method": "r²SCAN", "program": "our DFT code", "energy_above_hull_meV_per_atom": 26, "band_gap_eV": 0.0, "magnetic_order_without_the_4f_moments_of_Ho_and_Er": "ferromagnetic", "kind_of_order_is_decided_in_this_method": false}, "notes_on_the_results": {"notes": ["Neither spin has a gap at the Fermi level in HSE06.", "HSE06's state is the lower of two that were found with the d or f orbitals filled differently, by 28 meV per atom.", "The remaining notes are on the crystal's structure and ground state.", "The magnetic order is undecided, since the lowest states are too close to rank with confidence."]}, "run_times": {"this_property": ["Our DFT code, HSE06 single point with band energies, 2 runs (8 atoms, 128 k-points, bands at 5 k-points, spin-polarised): 4.1 to 5.8 min each on 16 vCPUs.", "Our DFT code, PBEsol+U single point, 2 runs (8 atoms, 30 k-points, spin-polarised): 12 s to 1.9 min each on 4 vCPUs (Intel Xeon).", "Our DFT code, PBEsol+U search for the lowest filling of the orbitals (8 atoms, 30 k-points, spin-polarised, light settings): 21 s on 4 vCPUs (Intel Xeon).", "Together these used 2.8 vCPU-hours."]}}